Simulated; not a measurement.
{"material": "amorphous Mg₂Y₂O₅ on monolayer WSe₂", "family": "amorphous insulators on monolayer channels", "design": {"channel": "WSe2", "host": "Mg", "guest": "Y", "share": 0.5, "nitrogen": 0}, "what": "one periodic stack of amorphous Mg₂Y₂O₅ and monolayer WSe₂, with two interfaces", "formula": "Mg30W12Y30H8O79Se24", "method": "A stack is periodic, with one perfect trigonal prismatic sheet of 12 formula units between the two faces of a film of the insulator. The film was melted and quenched alone by the learned potential PET-MAD, with every mass set to 25 u, and four hydrogens on each face, which extra anions balance (two H₂O in an oxide). Restraints kept it within 21 Å, the anions apart, and each hydrogen on an anion near its face. That potential, with D3's dispersion, laid the sheet on the film and set the stack's height. Then r²SCAN+rVV10 relaxed its atoms for up to about eight steps at Γ, and r²SCAN at one other k-point lined up the sheet and the film's middle by the potentials at their atoms. The insulator's edges are medians over 6 cells of the glass alone, which PET-MAD quenched and r²SCAN relaxed. They are from PBE0 with 1/ε∞ of exact exchange, in one snapshot of PET-MAD's zero-point and 300 K vibrations. The sheet is cut from the 2H crystal, as r²SCAN+rVV10 relaxes that. Its edges are the free sheet's in HSE06, each moved as spin–orbit coupling moves r²SCAN's. The code is our DFT code, but for the crystal, the spin–orbit shifts and the glass's ε∞, which are VASP's.", "check_against_measurements": {"summary": "This method failed its check, against 20 barriers for holes by photoemission on MoS₂ and WS₂ of one or more layers. A change of insulator was 1.31 eV off (root mean square), where 0.5 was allowed and predicting no change gives 1.28. The values were 1.0 eV off, and the worst, one each of TiO₂ and ZnO, 2.5 eV. Three changes of channel on silica were 0.95 eV off, against 0.57. Six conduction edges by internal photoemission were from 0.4 eV too low to 1.4 eV too high. These figures are from before hydrogen was tethered to the anions in the melt. The channel's gap, which the barrier for electrons subtracts, is unchecked, as are the density, the permittivity and the bonds.", "properties": {}}, "caveats": ["The barriers rest on the dipoles of the film's faces, which the potential and the assumed amount of hydrogen set, and the standard errors leave that out. The potential feels no long-range field, and nothing keeps a film unpolarised. So a stack's barriers are for the film's middle, between faces whose own can differ by 2 eV. An insulator that is grown on a sheet may meet it quite differently, and its screening of the sheet's gap isn't included.", "A stack has a gap if r²SCAN gives it over 0.3 eV at its one k-point. The others are averaged in, and the mean is unsound if they are the majority.", "By our own rule, a cell is partly crystallised if its cations' strongest Bragg peak is over half a perfect crystal's. Glassy ones have 0.15 to 0.4 of it, and some lie between.", "The hybrid's gaps of these glasses can miss those of real films by about 2 eV either way. Silica's is 9.9 eV against a measured 8.9 (Afanas'ev and Stesmans, 2000).", "The quick quench leaves defects in some films, such as molecules of water, or silicon with under four anions."], "this_stack": {"electron_barrier_ev": 2.92, "hole_barrier_ev": 0.985, "r2scan_gap_at_one_k_point_ev": 1.497}, "mean_of_all_stacks": {"electron_barrier_ev": 2.53, "hole_barrier_ev": 1.376, "percent_with_a_gap": 100.0}, "partly_crystallised": false, "strongest_bragg_peak_of_the_cations": 0.235, "closest_pair_across_without_hydrogen": {"atoms": "Se–Mg", "angstrom": 2.92}, "hydrogens_on_no_anion": 0, "oxygens_with_two_or_more_hydrogens": 0, "quench_ps": 14.7, "structure_from_learned_potential": {"lattice_angstrom": [[11.424, 0.0, 0.0], [-5.712, 9.894, 0.0], [0.0, 0.0, 25.926]], "sites_fractional": [["W", 0.1653, 0.6463, 0.0658], ["Se", 0.833, 0.3118, 0.0021], ["Se", 0.8333, 0.3148, 0.1302], ["W", 0.3292, 0.9773, 0.0676], ["Se", 0.0003, 0.6473, 0.0011], ["Se", 0.9989, 0.6462, 0.1299], ["W", 0.1662, 0.1469, 0.0661], ["Se", 0.8353, 0.8154, 0.0011], ["Se", 0.8313, 0.8118, 0.1292], ["W", 0.3313, 0.4788, 0.0643], ["Se", 0.0003, 0.1473, 0.0019], ["Se", 0.9989, 0.1466, 0.1303], ["W", 0.4994, 0.815, 0.065], ["Se", 0.1645, 0.4798, 0.0009], ["Se", 0.1669, 0.4801, 0.1296], ["W", 0.4968, 0.3124, 0.0654], ["Se", 0.1669, 0.9804, 0.002], ["Se", 0.1638, 0.9799, 0.1311], ["W", 0.6681, 0.6472, 0.0635], ["Se", 0.3311, 0.3118, 0.0007], ["Se", 0.333, 0.3152, 0.1297], ["W", 0.8337, 0.9808, 0.0658], ["Se", 0.4987, 0.6474, 0.0002], ["Se", 0.5027, 0.6473, 0.1258], ["W", 0.6663, 0.1472, 0.067], ["Se", 0.3317, 0.8141, 0.0015], ["Se", 0.3328, 0.8105, 0.1307], ["W", 0.8345, 0.4803, 0.0651], ["Se", 0.495, 0.1414, 0.0044], ["Se", 0.4982, 0.1472, 0.1308], ["W", 0.0001, 0.8135, 0.0658], ["Se", 0.6658, 0.4776, 0.0009], ["Se", 0.6663, 0.48, 0.1275], ["W", 0.9998, 0.3135, 0.066], ["Se", 0.6674, 0.9829, 0.0021], ["Se", 0.6659, 0.9796, 0.1301], ["Mg", 0.3862, 0.1135, 0.2737], ["Y", 0.9176, 0.8675, 0.8099], ["O", 0.7986, 0.4569, 0.4429], ["O", 0.5106, 0.5447, 0.727], ["Y", 0.5225, 0.7291, 0.5957], ["O", 0.6512, 0.0201, 0.3596], ["Mg", 0.5996, 0.6983, 0.4398], ["O", 0.5243, 0.8213, 0.2902], ["O", 0.1395, 0.5562, 0.3863], ["O", 0.0993, 0.6358, 0.7175], ["Mg", 0.616, 0.5721, 0.8048], ["O", 0.4725, 0.0568, 0.6363], ["O", 0.0146, 0.7991, 0.3592], ["O", 0.2763, 0.9453, 0.7407], ["Y", 0.5164, 0.0164, 0.8953], ["O", 0.6874, 0.8713, 0.6564], ["Y", 0.0939, 0.302, 0.5582], ["Y", 0.1424, 0.052, 0.5901], ["Mg", 0.7085, 0.9305, 0.8426], ["O", 0.1732, 0.8547, 0.6148], ["O", 0.7014, 0.4848, 0.7643], ["Y", 0.6739, 0.0639, 0.6466], ["Mg", 0.1028, 0.2227, 0.4432], ["Y", 0.0697, 0.8171, 0.6914], ["Y", 0.4058, 0.6715, 0.8525], ["O", 0.9776, 0.268, 0.8747], ["O", 0.3514, 0.2269, 0.5813], ["Mg", 0.7109, 0.1831, 0.3957], ["O", 0.1007, 0.9228, 0.5112], ["Mg", 0.4012, 0.0828, 0.3889], ["O", 0.3594, 0.7587, 0.5509], ["O", 0.235, 0.4239, 0.6956], ["O", 0.119, 0.6419, 0.4881], ["O", 0.4205, 0.7238, 0.4362], ["O", 0.7689, 0.6917, 0.465], ["O", 0.2602, 0.0514, 0.3366], ["Mg", 0.7855, 0.6379, 0.6099], ["Y", 0.3871, 0.3771, 0.5107], ["Y", 0.5832, 0.6606, 0.3018], ["Mg", 0.5142, 0.8288, 0.3686], ["O", 0.8577, 0.554, 0.5619], ["O", 0.0226, 0.9777, 0.6675], ["O", 0.3937, 0.5908, 0.2349], ["Y", 0.5607, 0.7547, 0.7248], ["Mg", 0.0673, 0.9911, 0.3633], ["Y", 0.4459, 0.153, 0.7063], ["O", 0.0245, 0.3469, 0.2944], ["O", 0.1186, 0.0476, 0.8209], ["O", 0.583, 0.1819, 0.2667], ["O", 0.7055, 0.9165, 0.4695], ["Y", 0.2029, 0.7526, 0.79], ["O", 0.6257, 0.5149, 0.3496], ["O", 0.096, 0.2937, 0.7837], ["O", 0.3982, 0.5474, 0.3441], ["Y", 0.3177, 0.3887, 0.7673], ["Mg", 0.2981, 0.5165, 0.413], ["O", 0.0004, 0.7486, 0.7786], ["O", 0.8808, 0.1709, 0.6842], ["Mg", 0.2383, 0.7148, 0.4297], ["O", 0.4275, 0.7867, 0.7792], ["Y", 0.2045, 0.8266, 0.3273], ["O", 0.6371, 0.2456, 0.9023], ["O", 0.5947, 0.5853, 0.6202], ["O", 0.6068, 0.95, 0.566], ["O", 0.9242, 0.0657, 0.5597], ["Y", 0.2358, 0.4609, 0.2907], ["O", 0.879, 0.3887, 0.788], ["Y", 0.7721, 0.1133, 0.5205], ["O", 0.5521, 0.8504, 0.8923], ["Mg", 0.0464, 0.4138, 0.8238], ["Y", 0.8245, 0.625, 0.387], ["Y", 0.4164, 0.3571, 0.3741], ["Y", 0.6674, 0.3789, 0.2996], ["Y", 0.9838, 0.4357, 0.4477], ["O", 0.8924, 0.8135, 0.5772], ["O", 0.6133, 0.0869, 0.7253], ["Mg", 0.3617, 0.9066, 0.5926], ["Mg", 0.0269, 0.5061, 0.3207], ["O", 0.3587, 0.9272, 0.2676], ["Y", 0.0717, 0.1797, 0.7027], ["Y", 0.4863, 0.9114, 0.4896], ["Mg", 0.4886, 0.9898, 0.7829], ["O", 0.6541, 0.0743, 0.8294], ["Y", 0.6761, 0.3372, 0.8226], ["O", 0.6822, 0.7671, 0.8], ["Mg", 0.7489, 0.533, 0.5014], ["O", 0.5791, 0.3737, 0.516], ["O", 0.3002, 0.2295, 0.7143], ["O", 0.1819, 0.4233, 0.477], ["O", 0.3827, 0.2044, 0.4399], ["Mg", 0.2845, 0.0518, 0.8068], ["O", 0.6998, 0.5243, 0.8634], ["Mg", 0.2316, 0.5783, 0.5303], ["Mg", 0.5696, 0.0143, 0.29], ["O", 0.6474, 0.5404, 0.2482], ["O", 0.8735, 0.0301, 0.7862], ["Mg", 0.2731, 0.0745, 0.4921], ["Mg", 0.8964, 0.557, 0.7461], ["Y", 0.0572, 0.736, 0.548], ["Mg", 0.7936, 0.9762, 0.392], ["O", 0.5787, 0.248, 0.3743], ["Y", 0.1992, 0.5718, 0.6638], ["O", 0.3914, 0.0212, 0.529], ["Y", 0.5411, 0.2253, 0.5804], ["O", 0.7391, 0.2304, 0.5898], ["O", 0.8755, 0.9604, 0.8813], ["O", 0.4034, 0.303, 0.2827], ["O", 0.3397, 0.8893, 0.3965], ["Mg", 0.653, 0.5124, 0.6949], ["O", 0.1934, 0.3063, 0.3754], ["Mg", 0.0028, 0.2271, 0.3479], ["O", 0.6292, 0.1353, 0.4663], ["O", 0.9312, 0.3202, 0.5188], ["Mg", 0.3628, 0.7589, 0.2483], ["O", 0.1922, 0.5927, 0.8391], ["O", 0.3444, 0.9341, 0.8444], ["O", 0.1792, 0.1946, 0.5088], ["Y", 0.8151, 0.1758, 0.763], ["Mg", 0.0232, 0.1452, 0.8381], ["Mg", 0.8609, 0.9333, 0.6236], ["O", 0.856, 0.6352, 0.6789], ["O", 0.1953, 0.6397, 0.2852], ["O", 0.409, 0.724, 0.6612], ["O", 0.9832, 0.0274, 0.4245], ["Mg", 0.894, 0.4083, 0.577], ["O", 0.0915, 0.4987, 0.5903], ["O", 0.8626, 0.4992, 0.3316], ["Y", 0.3814, 0.3868, 0.6424], ["O", 0.4313, 0.5058, 0.8333], ["O", 0.5537, 0.3362, 0.6572], ["O", 0.4581, 0.4968, 0.4411], ["O", 0.9371, 0.0374, 0.3266], ["Y", 0.8958, 0.9022, 0.4964], ["O", 0.148, 0.2309, 0.6247], ["O", 0.3365, 0.4903, 0.5697], ["O", 0.6712, 0.7813, 0.372], ["Mg", 0.5946, 0.2883, 0.4525], ["O", 0.904, 0.2319, 0.4089], ["O", 0.4775, 0.1841, 0.7923], ["H", 0.9098, 0.0198, 0.2912], ["H", 0.6678, 0.5514, 0.2119], ["H", 0.4558, 0.3739, 0.2579], ["H", 0.4128, 0.5686, 0.2013], ["H", 0.9242, 0.2518, 0.9047], ["H", 0.6756, 0.5267, 0.8984], ["H", 0.877, 0.9367, 0.9166], ["H", 0.6344, 0.3036, 0.9289]]}, "structure_after_r2scan": {"lattice_angstrom": [[11.424, 0.0, 0.0], [-5.712, 9.894, 0.0], [0.0, 0.0, 25.926]], "sites_fractional": [["W", 0.1921, 0.5874, 0.071], ["Se", 0.8589, 0.2545, 0.0065], ["Se", 0.8601, 0.2545, 0.1361], ["W", 0.3579, 0.9212, 0.0713], ["Se", 0.0262, 0.5877, 0.0064], ["Se", 0.0265, 0.5884, 0.1358], ["W", 0.1936, 0.0885, 0.0708], ["Se", 0.8609, 0.756, 0.006], ["Se", 0.8607, 0.7557, 0.1353], ["W", 0.3585, 0.4207, 0.0699], ["Se", 0.027, 0.089, 0.0064], ["Se", 0.0267, 0.0888, 0.1352], ["W", 0.5272, 0.757, 0.07], ["Se", 0.1919, 0.4215, 0.0057], ["Se", 0.1923, 0.4204, 0.1351], ["W", 0.5263, 0.2554, 0.0714], ["Se", 0.1927, 0.9217, 0.0061], ["Se", 0.1923, 0.9219, 0.1358], ["W", 0.6949, 0.5894, 0.0705], ["Se", 0.3603, 0.2547, 0.006], ["Se", 0.3597, 0.2557, 0.1355], ["W", 0.8597, 0.9219, 0.0709], ["Se", 0.5269, 0.5892, 0.0056], ["Se", 0.5272, 0.5888, 0.1325], ["W", 0.694, 0.0878, 0.0714], ["Se", 0.3583, 0.7546, 0.0063], ["Se", 0.3597, 0.756, 0.1346], ["W", 0.8605, 0.4211, 0.0713], ["Se", 0.5258, 0.0872, 0.0083], ["Se", 0.526, 0.088, 0.136], ["W", 0.0267, 0.7551, 0.0709], ["Se", 0.6946, 0.4228, 0.0076], ["Se", 0.6937, 0.4215, 0.1355], ["W", 0.0259, 0.2551, 0.0707], ["Se", 0.6939, 0.9225, 0.006], ["Se", 0.6931, 0.921, 0.1357], ["Mg", 0.3832, 0.1315, 0.2709], ["Y", 0.9052, 0.8749, 0.8108], ["O", 0.7935, 0.4711, 0.4408], ["O", 0.504, 0.5575, 0.7279], ["Y", 0.5157, 0.7435, 0.5955], ["O", 0.6495, 0.0388, 0.3567], ["Mg", 0.5946, 0.7148, 0.4388], ["O", 0.5183, 0.8384, 0.2887], ["O", 0.1371, 0.5666, 0.3823], ["O", 0.0912, 0.649, 0.7153], ["Mg", 0.6041, 0.5784, 0.8044], ["O", 0.4662, 0.0718, 0.6356], ["O", 0.0102, 0.8143, 0.3572], ["O", 0.2692, 0.9576, 0.7387], ["Y", 0.5023, 0.0283, 0.891], ["O", 0.6813, 0.8867, 0.6558], ["Y", 0.0879, 0.3186, 0.5562], ["Y", 0.1358, 0.0687, 0.588], ["Mg", 0.7011, 0.9452, 0.8436], ["O", 0.1629, 0.87, 0.6135], ["O", 0.6938, 0.4938, 0.7643], ["Y", 0.6677, 0.0794, 0.6453], ["Mg", 0.0988, 0.2381, 0.4413], ["Y", 0.0622, 0.8328, 0.6904], ["Y", 0.4092, 0.6887, 0.8484], ["O", 0.9789, 0.2826, 0.8766], ["O", 0.3461, 0.2434, 0.5813], ["Mg", 0.7063, 0.1993, 0.3941], ["O", 0.0936, 0.9373, 0.5097], ["Mg", 0.3955, 0.0953, 0.3854], ["O", 0.3503, 0.7738, 0.553], ["O", 0.227, 0.4396, 0.6946], ["O", 0.1168, 0.6613, 0.4842], ["O", 0.4134, 0.7401, 0.4366], ["O", 0.7641, 0.7064, 0.4632], ["O", 0.2551, 0.0667, 0.3328], ["Mg", 0.779, 0.6538, 0.6089], ["Y", 0.3819, 0.3926, 0.5105], ["Y", 0.5794, 0.6788, 0.302], ["Mg", 0.5056, 0.8494, 0.3678], ["O", 0.8521, 0.5703, 0.5603], ["O", 0.0167, 0.994, 0.6658], ["O", 0.388, 0.6037, 0.2351], ["Y", 0.5568, 0.7688, 0.7235], ["Mg", 0.0619, 0.0064, 0.3619], ["Y", 0.4397, 0.1688, 0.7054], ["O", 0.0183, 0.3611, 0.2917], ["O", 0.105, 0.0533, 0.8208], ["O", 0.5793, 0.1981, 0.2624], ["O", 0.7005, 0.9324, 0.4683], ["Y", 0.1964, 0.7627, 0.7875], ["O", 0.6208, 0.5311, 0.348], ["O", 0.0833, 0.301, 0.7821], ["O", 0.3965, 0.5656, 0.3448], ["Y", 0.3069, 0.4034, 0.7665], ["Mg", 0.2955, 0.5333, 0.4135], ["O", 0.993, 0.7612, 0.7787], ["O", 0.8738, 0.1829, 0.6833], ["Mg", 0.2336, 0.7312, 0.4242], ["O", 0.4248, 0.8041, 0.7773], ["Y", 0.1959, 0.8443, 0.3203], ["O", 0.6163, 0.2526, 0.9041], ["O", 0.5877, 0.6003, 0.6203], ["O", 0.6026, 0.9642, 0.5651], ["O", 0.9198, 0.0835, 0.558], ["Y", 0.2299, 0.4806, 0.2938], ["O", 0.8726, 0.4002, 0.7893], ["Y", 0.7663, 0.1291, 0.5187], ["O", 0.5428, 0.866, 0.8949], ["Mg", 0.0417, 0.4254, 0.8236], ["Y", 0.8191, 0.6398, 0.3855], ["Y", 0.4121, 0.3733, 0.3729], ["Y", 0.6607, 0.3949, 0.2975], ["Y", 0.9801, 0.4511, 0.4457], ["O", 0.883, 0.8284, 0.5754], ["O", 0.6093, 0.1058, 0.7244], ["Mg", 0.3505, 0.9237, 0.5922], ["Mg", 0.0183, 0.5201, 0.3177], ["O", 0.3507, 0.9435, 0.2596], ["Y", 0.0673, 0.1956, 0.7002], ["Y", 0.4808, 0.9243, 0.4914], ["Mg", 0.4803, 0.004, 0.7798], ["O", 0.6457, 0.0886, 0.8286], ["Y", 0.6667, 0.3447, 0.8223], ["O", 0.6649, 0.774, 0.8036], ["Mg", 0.7426, 0.5462, 0.4996], ["O", 0.5728, 0.3865, 0.5143], ["O", 0.2935, 0.245, 0.7147], ["O", 0.1759, 0.4383, 0.4757], ["O", 0.3755, 0.2155, 0.4369], ["Mg", 0.2717, 0.0606, 0.8045], ["O", 0.6847, 0.5282, 0.8644], ["Mg", 0.2273, 0.5959, 0.5282], ["Mg", 0.5668, 0.0318, 0.2879], ["O", 0.6461, 0.5609, 0.2459], ["O", 0.8585, 0.0372, 0.7882], ["Mg", 0.2659, 0.0888, 0.4899], ["Mg", 0.8895, 0.5699, 0.7459], ["Y", 0.0522, 0.7513, 0.5457], ["Mg", 0.7879, 0.9926, 0.3909], ["O", 0.5725, 0.2624, 0.3712], ["Y", 0.1925, 0.5872, 0.6613], ["O", 0.3836, 0.0356, 0.5275], ["Y", 0.5351, 0.2417, 0.5799], ["O", 0.7328, 0.2454, 0.5884], ["O", 0.865, 0.9696, 0.8831], ["O", 0.4043, 0.3207, 0.2812], ["O", 0.3393, 0.9, 0.386], ["Mg", 0.6463, 0.5258, 0.6948], ["O", 0.1886, 0.3223, 0.3731], ["Mg", 0.9962, 0.242, 0.346], ["O", 0.6209, 0.1471, 0.4641], ["O", 0.9242, 0.3359, 0.5165], ["Mg", 0.3584, 0.7729, 0.2469], ["O", 0.1935, 0.6037, 0.8353], ["O", 0.3296, 0.9406, 0.8425], ["O", 0.1753, 0.2101, 0.5073], ["Y", 0.8105, 0.1891, 0.7617], ["Mg", 0.0143, 0.1553, 0.8372], ["Mg", 0.8542, 0.9488, 0.6221], ["O", 0.848, 0.6517, 0.6789], ["O", 0.1869, 0.6561, 0.2817], ["O", 0.4041, 0.7332, 0.6621], ["O", 0.9789, 0.0431, 0.4232], ["Mg", 0.8869, 0.4236, 0.5749], ["O", 0.0844, 0.5137, 0.5881], ["O", 0.8558, 0.515, 0.3291], ["Y", 0.3753, 0.4036, 0.6418], ["O", 0.4208, 0.5128, 0.8338], ["O", 0.5473, 0.351, 0.6566], ["O", 0.4535, 0.5117, 0.4407], ["O", 0.9324, 0.0525, 0.3251], ["Y", 0.8889, 0.917, 0.4952], ["O", 0.1434, 0.249, 0.6229], ["O", 0.3315, 0.5077, 0.5686], ["O", 0.6647, 0.7988, 0.371], ["Mg", 0.5868, 0.3, 0.4508], ["O", 0.8991, 0.2471, 0.4074], ["O", 0.468, 0.1915, 0.7926], ["H", 0.9004, 0.0329, 0.2902], ["H", 0.6801, 0.5832, 0.2113], ["H", 0.4509, 0.3916, 0.2559], ["H", 0.4155, 0.5755, 0.2047], ["H", 0.9109, 0.2596, 0.9024], ["H", 0.6467, 0.5274, 0.8975], ["H", 0.8671, 0.9502, 0.9189], ["H", 0.6116, 0.3158, 0.9272]]}, "definitions": "The barrier for holes is the channel's valence edge less the insulator's, and that for electrons is the insulator's conduction edge less the channel's. By our own rule, the glass's valence edge passes over one filled level for every 20 anions, which in oxides usually puts it 0.2 to 0.7 eV under the highest, and with nitrogen can put it further. Its conduction edge passes over up to as many empty levels that are spread over fewer than ten atoms.", "run_times": ["r²SCAN and HSE06 on the channel in our DFT code, 2 runs (3 to 12 atoms): 24 to 45 s each on 16 vCPUs (AMD EPYC, Intel Xeon).", "melt, quench and vibrations of the glass with PET-MAD, 6 runs (108 atoms): 1,428 to 1,977 s each on 4 vCPUs (AMD EPYC).", "r²SCAN relaxation of the glass in our DFT code, 6 runs (108 atoms): 84 to 479 s each on 16 vCPUs (AMD EPYC, Intel Xeon).", "levels of the glass in our DFT code, once with HSE06 and twice with dielectric-dependent PBE0, 6 runs (108 atoms): 195 to 563 s each on 16 vCPUs (AMD EPYC, Intel Xeon).", "melt and quench of the film with PET-MAD, 16 runs (147 atoms): 1,345 to 2,905 s each on 4 vCPUs (AMD EPYC, Intel Xeon).", "relaxation of the sheet on the film with PET-MAD and D3, 16 runs (183 atoms): 555 to 850 s each on 4 vCPUs (AMD EPYC).", "r²SCAN+rVV10 relaxation of the stack in our DFT code, 16 runs (183 atoms): 96 to 164 s each on 16 vCPUs (AMD EPYC, Intel Xeon)."]}